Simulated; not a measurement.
{"formula": "ZnAl2O4", "space_group": "Fd-3m", "property": "relaxed structure and ground state", "method": {"name": "PBEsol", "program": "dft", "in_general": "The crystal is relaxed with density functional theory in a plane-wave PAW code, using PBEsol, a GGA functional, with spin. DFT starts from a learned potential's guess (PET-MAD or PET-OMat) where that lies near the starting structure, and from the starting structure too where the guess goes far. A few collinear magnetic orders are tried wherever a moment survives, and the relaxation keeps the starting symmetry unless such an order lowers it. All this is at 0 K, for perfectly ordered crystals, without zero-point energy, spin–orbit coupling, a Hubbard U or long-range dispersion forces."}, "structure": {"origin_choice": 2, "cell": {"a": 8.091}, "sites": [["Zn", "8a", 0.125, 0.125, 0.125], ["Al", "16d", 0.5, 0.5, 0.5], ["O", "32e", 0.2639, 0.2639, 0.2639]], "relaxed_in": "PBEsol", "starting_structure": "a measured one from the Crystallography Open Database", "before_relaxation": {"space_group": "Fd-3m", "origin_choice": 2, "cell": {"a": 8.085}, "sites": [["Zn", "8a", 0.125, 0.125, 0.125], ["Al", "16d", 0.5, 0.5, 0.5], ["O", "32e", 0.2644, 0.2644, 0.2644]]}}, "values": {"volume_Å3_per_atom": 9.46, "density_g_per_cm3": 4.6, "formation_energy_eV_per_atom": -2.694, "band_gap_eV": 3.98, "least_direct_gap_eV": 3.98, "magnetic_order": "none"}, "measured": ["Measured at an unlisted temperature: a = 8.085 Å (Popovic et al., American Mineralogist, 2009; COD 9013642). The relaxed volume is 0.2% larger. In the measured cell, the relaxed fractional coordinates put every atom within 0.01 Å of its measured place."], "notes_on_the_results": {"notes": ["Relaxed ZnAl₂O₄: space group Fd-3m, 14 atoms in the primitive cell, 9.46 Å³ per atom, 4.60 g/cm³", "Neighbours: Zn has 4 O at 1.95 Å [ZnO₄ tetrahedron]. Al has 6 O at 1.92 Å [AlO₆ octahedron, angles 83 to 97°]. O has 3 Al at 1.92 Å and 1 Zn at 1.95 Å. The shortest Al–Al distance is 2.86 Å, Zn–Al 3.35 Å and Zn–Zn 3.50 Å.", "Formation energy: −2.694 eV per atom, from hcp Zn (space group P6_3/mmc), fcc Al (space group Fm-3m) and O₂ molecules.", "Magnetism: no moments survive from a start with parallel spins.", "Band gap (PBEsol): 3.98 eV, direct, at Γ."]}, "run_times": {"this_calculation": ["PBEsol single point, 2 runs (14 atoms): 2 s (7×7×7 k-mesh) and 3 s (4×4×4 k-mesh, spin-polarised) on 4 vCPUs (Intel Xeon).", "PBEsol relaxation (14 atoms, 4×4×4 k-mesh, 4 steps): 3 s on 4 vCPUs (Intel Xeon).", "PBEsol single point with band energies, 3 runs (14 atoms, 4×4×4 k-mesh): from 2 s (bands at 9 k-points) to 3 s (bands at 11 k-points) on 4 vCPUs, summing to 8 s.", "Together these used 64 vCPU-seconds."]}}